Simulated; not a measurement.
{"formula": "Pd5GeP", "space_group": "P4/mmm", "property": "plasma frequency and Fermi velocity", "method": {"name": "r²SCAN", "program": "The DFT code and BoltzTraP2 26.3.1", "known_error": "In our tests on 28 metals, its plasma frequencies missed the measured ones by 13% in the median and were mostly too high, most of all in the magnets Fe and FeSn, at 1.7 and 2.6 times the measured."}, "notes": ["BoltzTraP2 interpolated the bands from 192 irreducible k-points. The sums over the Fermi surface are at 300 K, without spin–orbit coupling. The plasma frequency is Drude's, unscreened. All electrons are taken to have one mean free path λ, which isn't calculated. Correlations that make electrons heavier are left out."], "values": {"plasma_frequency_eV": 4.23, "rms_fermi_velocity_1e5_m_per_s": 5.08, "resistivity_times_mean_free_path_1e-16_ohm_m2": 15.1, "lowest_plasma_frequency_eV": 4.12, "highest_plasma_frequency_eV": 4.45, "resistivity_times_mean_free_path_along_best_axis_1e-16_ohm_m2": 15.0, "resistivity_times_mean_free_path_along_worst_axis_1e-16_ohm_m2": 15.2}, "structure": {"cell": {"a": 3.899, "c": 6.858}, "sites": [["Pd", "1a", 0, 0, 0], ["Pd", "4i", 0, 0.5, 0.293], ["Ge", "1c", 0.5, 0.5, 0], ["P", "1b", 0, 0, 0.5]], "relaxed_in": "r²SCAN", "starting_structure": "a calculated one from the Alexandria database"}, "ground_state": {"method": "r²SCAN", "program": "dft", "energy_above_hull_meV_per_atom": 58, "magnetic_order": "none"}, "notes_on_the_results": {"notes": ["The plasma frequency is 4.12 eV in the ab plane and 4.45 along c, with a root mean square of 4.23. On their own k-mesh, these sums have 0.40 states per eV and atom at the Fermi level.", "The resistivity times λ is 15.0 × 10⁻¹⁶ Ω m² in the ab plane and 15.2 along c, with a harmonic mean of 15.1."]}, "run_times": {"this_property": ["r²SCAN single point with band energies, 2 runs (7 atoms, 392 k-points): 13 s (bands at 192 k-points) and 15 s (bands at 84 k-points) on 4 vCPUs (AMD EPYC).", "r²SCAN single point with band energies (7 atoms, 392 k-points, bands at 320 k-points): 8 s on 16 vCPUs (AMD EPYC).", "BoltzTraP2, band interpolation and Boltzmann transport, 2 runs (7 atoms, 5 bands): 6 s (84 irreducible k-points) and 7 s (192 irreducible k-points) on 4 vCPUs (AMD EPYC).", "Together these used 4.9 vCPU-minutes."]}}